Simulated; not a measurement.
{"formula": "Sc4FeGa", "space_group": "P-1", "property": "magnetic ground state among collinear orders", "method": {"name": "r²SCAN", "program": "dft", "known_error": "On metals of V to Ni other than oxides and halides in our tests, it told rightly whether a magnet has a net moment or is an antiferromagnet in 82 of 96, made strong magnets' net moments 14% too large on average, and gave moments to 13 of 22 that have no magnetic order. Its competing phases and elements may have used any of our builds. Put on one zero, their energies agreed within 0.13 meV per atom in nine of ten, but about one magnetic run in fifty ended in another state."}, "notes": ["The moments are spins alone, and a site's is that within a sphere whose radius is about 0.4 of its atom's shortest bond.", "A label such as Sc2 counts that element's sites, in the structure's order.", "r²SCAN puts the magnetic metals Cr, Fe and Co too low in energy beside many of their compounds, so one that has been made can seem unstable, most of all where that element is among its competing phases.", "Plain r²SCAN's moments in the antiferromagnetic metals that we tested were about right where the measured ones are large, but 1 to 2 μB too high where those are about 2 μB or less. Plain r²SCAN also gives moments, small or large, to many metals that have no magnetic order."], "caution": "Some of these results are doubtful; see the notes after them.", "structure": {"cell": {"a": 5.54, "b": 6.993, "c": 7.609, "alpha": 112.09, "beta": 103.9, "gamma": 102.84}, "sites": [["Sc", "2i", 0.0438, 0.3665, 0.2345], ["Sc", "2i", 0.1972, 0.8553, 0.2644], ["Sc", "2i", 0.3351, 0.3519, 0.6467], ["Sc", "2i", 0.368, 0.1539, 0.973], ["Fe", "2i", 0.2513, 0.5015, 0.9997], ["Ga", "2i", 0.3475, 0.7708, 0.6115]], "relaxed_in": "r²SCAN", "starting_structure": "a calculated one from the Alexandria database"}, "values": {"magnetic_order": "antiferromagnetic", "kind_of_order_is_decided_in_this_method": true, "net_moment_μB_per_formula_unit": 0.0, "site_moments_μB": {"Sc2": [0.35, -0.35], "Sc4": [0.35, -0.35], "Sc3": [0.39, -0.39], "Sc1": [0.29, -0.29], "Fe": [2.03, -2.03]}, "list_of_orders": [{"order": "the ground state's order (spins opposed in none of the Fe–Fe pairs at 2.71 Å, half at 7.28 Å and half at 7.40 Å)", "energy_meV_per_magnetic_atom": -13.1}, {"order": "parallel spins on Fe", "energy_meV_per_magnetic_atom": 0}, {"order": "spins opposed in none of the Fe–Fe pairs at 2.71 Å, all at 7.28 Å and all at 7.40 Å", "energy_meV_per_magnetic_atom": 2.6}, {"order": "spins opposed in half of the Fe–Fe pairs at 2.71 Å, half at 7.28 Å and all at 7.40 Å", "energy_meV_per_magnetic_atom": 127}, {"order": "spins opposed in all of the Fe–Fe pairs at 2.71 Å, half at 7.28 Å and half at 7.40 Å", "energy_meV_per_magnetic_atom": 143}]}, "ground_state": {"method": "r²SCAN", "program": "dft", "energy_above_hull_meV_per_atom": 88}, "notes_on_the_results": {"notes": ["By their coarse meshes of k-points, the list's energies can be several meV off.", "The crystal's relaxation began in space group C2/c with 12 atoms in the primitive cell, and didn't keep that symmetry.", "Spins are parallel out to 5.54 Å, and opposed in all of the Fe–Fe pairs at 6.90 Å and in all at 6.95 Å. The spins form alternating (0 1 −1) layers, 6.0 Å apart.", "This is the lowest state found from 22 collinear starts. The list's distances and energies, per Fe, are from rougher runs with fewer k-points, on the structure relaxed from parallel spins. With the two compared states relaxed and with the full k-points, this state lies 39 meV per Fe below the state whose large Fe spins are parallel. The list leaves out further states, from +129 up.", "This order ends lower than in the list, after a relaxation that strains the crystal by up to 6.3% and shifts atoms by up to 0.25 Å."]}}